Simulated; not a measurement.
{"formula": "TiP2O7", "space_group": "Pa-3", "property": "pair of antisites", "of": {"defect": "O and P on each other's sites", "charge": 0}, "method": {"name": "r²SCAN supercell, relaxed in a fixed cell", "program": "dft", "known_error": "It wasn't checked against measurement; in our tests larger cells changed it by up to 0.52 eV, and may change it by more where the two atoms aren't neighbours or leave their sites."}, "notes": ["Only the neutral defect was calculated, though in a crystal with a gap a charged one may cost less.", "An element's sites are numbered in the order in which the structure lists them.", "The remaining notes are on the crystal's structure and ground state.", "A real form can lie above another if it is made at high pressure or temperature. DFT can also misrank two forms, as r²SCAN puts rutile above anatase, and hcp Co above bcc.", "In a wide-gap oxide of Ti, V, Nb, Ta, Mo or W, the gap in r²SCAN is typically 0 to 15% below the measured edge of absorption, by our tests."], "values": {"energy_to_exchange_two_nearby_atoms_eV": null}, "structure": {"cell": {"a": 8.142}, "sites": [["Ti", "4a", 0, 0, 0], ["P", "8c", 0.3883, 0.3883, 0.3883], ["O", "4b", 0.5, 0.5, 0.5], ["O", "24d", 0.0583, 0.7129, 0.4147]], "relaxed_in": "r²SCAN", "starting_structure": "a calculated one from the Materials Project"}, "ground_state": {"method": "r²SCAN", "program": "dft", "energy_above_hull_meV_per_atom": 26, "magnetic_order": "none"}, "notes_on_the_results": {"notes": ["Its energy isn't settled. Of the 16 atoms over 5.1 Å away, it moves 1 by more than the 0.5 Å that is allowed. The largest such move is O's 0.66 Å, so the supercell may be too small for it, or the crystal unstable. The crystal itself has a lower form, into which the defect lets it relax. With both atoms back on their own sites, the supercell of 80 atoms relaxes to 7 meV per atom under the crystal, or 0.56 eV in all. There O has moved furthest, by 0.43 Å, and to within 0.1 Å the space group is P-1. In a supercell of 80 atoms that repeats every 11.5 Å, the calculation gave 12.22 eV for the exchange of O2–P (3.87 Å). The swap is set against the supercell relaxed without it, which lies 0.56 eV under the undistorted crystal. A lone swap's energy in this crystal may be very different, so nothing here counts as a value. A learned potential (PET-OMat) finds the crystal itself ready to distort, as DFT does, so DFT started from the undistorted crystal. Other minima weren't looked for, and one may be lower. O1–P (1.58 Å) and O2–P (1.51 Å) don't count, since on relaxing one of the two atoms goes back to its own site. But the exchange of O1–P (1.58 Å) then leaves another defect, with an atom of O 2.3 Å from the nearest O site. That takes only about 2.5 eV, on the relaxation's k-points and with no further check, so the crystal may disorder more easily than its swap suggests.", "The remaining notes are on the crystal's structure and ground state.", "The crystal lies 26 meV per atom above another structure of this formula, one built by analogy with a form of TiAs₂O₇, in space group P2_1/c."]}, "run_times": {"this_property": ["The learned potential PET-OMat, relaxations of a supercell with an antisite pair, 2 runs (80 atoms): 99 s (2 defect positions) and 2.7 min (5 defect positions) on 16 vCPUs.", "r²SCAN relaxation in a fixed cell, 9 runs (80 atoms, 2×2×2 k-mesh): from 35 s (9 steps) to 3.6 min (46 steps) on 16 vCPUs (AMD EPYC), summing to 18 min.", "r²SCAN single point, 16 runs (80 atoms): from 22 s to 58 s (both of those: 2×2×2 k-mesh, spin-polarised) on 16 vCPUs (AMD EPYC), summing to 9.9 min.", "r²SCAN single point, 2 runs (40 atoms): 7 s (16 k-points) and 11 s (32 k-points) on 4 vCPUs.", "Together these used 8.7 vCPU-hours.", "Its runs, timed or not, include those on the perfect crystal."]}}